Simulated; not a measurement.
{"formula": "Mg2HgZn2Se5", "space_group": "I-4m2", "property": "lattice thermal conductivity", "of": {"temperature_K": 600}, "method": {"name": "the phonons' Boltzmann equation with three-phonon, four-phonon and isotope scattering, and wave-like tunnelling between branches, on forces from r²SCAN+rVV10", "program": "The DFT code, phono3py 4.13 and FourPhonon 1.3, with our own scripts for the force constants", "known_error": "In our tests near 300 K, some in PBEsol, crystals that were too anharmonic for this method or had imaginary modes came out at 0.3 to 4 times the measured value."}, "notes": ["Mg and Hg are ordered here on sites with like surroundings, over which a real sample may mix them at random. The conductivity is the ordered model's. Scattering by disorder is left out, so the disordered alloy's may be several times lower, above all where it mixes unlike masses.", "An element's sites are numbered in the order in which the structure lists them.", "Wavevectors q are in the reciprocal axes of the conventional cell.", "The values leave out spin–orbit coupling.", "The remaining notes are on the crystal's structure and ground state.", "The gap in r²SCAN+rVV10 is typically 20 to 30% too narrow, by our tests."], "caution": "Some of these results are doubtful; see the notes after them.", "values": {"conductivity_W_per_m_K": null}, "structure": {"cell": {"a": 4.123, "c": 29.506}, "sites": [["Mg", "4e", 0, 0, 0.1987], ["Hg", "2a", 0, 0, 0], ["Zn", "4e", 0, 0, 0.3985], ["Se", "2c", 0, 0.5, 0.25], ["Se", "4f", 0, 0.5, 0.0562], ["Se", "4f", 0, 0.5, 0.6475]], "relaxed_in": "r²SCAN+rVV10", "starting_structure": "a calculated one, made by putting other elements into a structure from the Materials Project or the Crystallography Open Database and relaxing it with the learned potential PET-OMat"}, "ground_state": {"method": "r²SCAN+rVV10", "program": "dft", "energy_above_hull_meV_per_atom": 29, "magnetic_order": "none"}, "notes_on_the_results": {"notes": ["The conductivity isn't settled, since in displacements as large as thermal motion's at 600 K the cubic forces are 32.6% of the harmonic ones, and we trust force constants of the lattice at rest only up to 30%. Its phonons' widths are on average 6.8% of their frequencies. The fitted force constants give no imaginary phonon.", "The solution itself came to 1.12 W/(m K), as a mean over directions. That and the figures below may be far off, and count as no values. In our tests, crystals that were too anharmonic mostly came out at 0.4 to 0.9 times their measured conductivities, but CuI at 4 times. The force constants were fitted to the forces in 128 randomly displaced supercells, with Born charges found by perturbation theory with r²SCAN.", "By direction, the solution came to 1.42 W/(m K) in the plane of a and b, and 0.52 along c.", "The heat capacity is 1.63 MJ/(m³ K). In displacements as large as classical thermal motion's, the cubic forces are 33% of the harmonic ones. The strongest bonds set that figure, which says little of a loosely held atom. Over all the modes, most of which carry little heat, the phonons' widths are on average 6.8% of their frequencies, and would be 3.5% without four-phonon scattering. Four-phonon collisions make 37% of the scattering of those that carry the heat.", "Half of the heat is carried by phonons below 63 cm⁻¹, and nine tenths below 113, in a spectrum that reaches 349 and whose widest gap runs from 223 to 274. Half is carried by free paths of over 5.6 nm, in modes that hold 3.6% of the heat capacity. Half is carried by phonons that are faster than 1.7 km/s, and half by those that live longer than 3.3 ps. These medians follow whichever modes still carry the heat, so more scattering can raise them. Those figures are of the mean over directions. In the worst one, half of the heat is carried by modes that hold 0.08% of the heat capacity, and the carriers' velocities have a median component that way of 1.8 km/s, and their lifetimes a median of 15 ps. In the best, those are 2.5%, 1.5 km/s and 3.2 ps.", "By frequency, in steps of 20 cm⁻¹ from zero, the shares of the heat are 13, 12, 19, 25, 18, 5, 2 and 2%, with 4% above 160. By branch, counted from the lowest at each wavevector, the first 6 carry 4, 10, 6, 10, 10 and 8%, and the other 24 together 51%.", "These are the 8 modes with the largest shares of the heat on this mesh of 1,014 wavevectors, each with its number of equivalent wavevectors, its frequency, speed and lifetime, and their joint share: branch 3 at q = (0, 0, 1/3), ×2, 14 cm⁻¹, 3.8 km/s, 69 ps, 3.5%; branch 2 at q = (1/13, 0, 1/3), ×8, 13 cm⁻¹, 1.9 km/s, 24 ps, 2.0%; branch 2 at q = (1/13, 0, 0), ×4, 15 cm⁻¹, 2.4 km/s, 23 ps, 1.9%; branch 8 at q = (2/13, 1/13, 1/3), ×16, 62 cm⁻¹, 3.6 km/s, 4.0 ps, 1.6%; branch 1 at q = (1/13, 0, 0), ×4, 9 cm⁻¹, 1.3 km/s, 52 ps, 1.4%; branch 5 at q = (1/13, 0, 1/3), ×8, 37 cm⁻¹, 3.7 km/s, 3.9 ps, 1.3%; branch 1 at q = (1/13, 0, 1/3), ×8, 11 cm⁻¹, 1.4 km/s, 25 ps, 1.2%; branch 8 at q = (2/13, 1/13, 2/3), ×16, 67 cm⁻¹, 3.3 km/s, 3.2 ps, 1.1%. The modes nearest Γ also stand for the longer waves that the mesh misses, so their shares, and those of the lowest frequencies, depend on the mesh. The four-phonon rates are sampled at random, so the lifetime and share of a mode that is scattered mostly that way can be far off.", "It would be 66% higher without four-phonon scattering, 1% higher with one isotope of each element, and 1% lower by relaxation times, which treat every collision as resisting the flow. Tunnelling between modes gives 14% of it, or 0.16 W/(m K), which is left out of the shares of the heat above. Our own correction for the longest sound waves, which phono3py's mesh samples poorly, gives 4% of the conductivity. In grains of 100 nm, whose walls scatter every phonon, it is 1.01 W/(m K), or 90% as much. Of the heat in those grains, tunnelling aside, half is carried below 67 cm⁻¹ and nine tenths below 117, and the lowest three branches carry 15%. With the bulk crystal's tunnelling, the conductivity within such a grain is 1.32 W/(m K) along a, 1.32 along b and 0.40 along c. Tunnelling isn't calculated again for the mean values without four-phonon scattering, with one isotope of each element and in grains, but is held at 0.16 W/(m K).", "By the fitted force constants, the lowest optical mode at Γ is 24 cm⁻¹, moving the atoms mostly perpendicular to c, with 55% of its kinetic energy on Hg, 28% on Se (17% on Se2) and 13% on Zn; and the lowest mode of the waves that double the cell, at the zone-boundary point q = (0, 0, 1), is 17 cm⁻¹, moving the atoms mostly perpendicular to c, with 72% of its kinetic energy on Hg and 23% on Se (16% on Se2). Under 40 cm⁻¹ the fit can be off by tens of cm⁻¹, and can hide a weak instability.", "At 600 K its phonons are strongly damped. Heat then also shifts their frequencies, which is left out, and can change the value by a third or more.", "Its harmonic spectrum, by frozen waves, leaves it unsettled whether any mode is imaginary."]}, "run_times": {"this_property": ["Drawing of randomly displaced supercells: 1 s on 4 vCPUs (Intel Xeon).", "r²SCAN+rVV10 single point, 130 runs: from 10 s (40 atoms, 6 k-points) to 39 s (50 atoms, 18 k-points) on 16 vCPUs (AMD EPYC), summing to 39 min.", "r²SCAN+rVV10 single point, 2 runs (30 atoms, 8 k-points): 27 to 29 s each on 4 vCPUs (AMD EPYC).", "r²SCAN DFPT permittivity and Born charges with their ground state (10 atoms, 128 k-points, further k-points of its own for the field's response): 5 s on one H100 GPU.", "phono3py and FourPhonon, phonon Boltzmann transport with three-phonon scattering and randomly sampled four-phonon processes, after a fit of force constants to given forces (10 atoms, 1,014 three-phonon q-points): 4.9 min on 16 vCPUs (AMD EPYC).", "Together these used 12 vCPU-hours and 5 s of an H100."]}}